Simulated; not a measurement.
{"formula": "KZrF5·H2O", "space_group": "P2_1/c", "property": "electric field gradients and quadrupole couplings", "method": {"name": "r²SCAN", "program": "dft", "known_error": "In our tests on 74 crystals, 83 quadrupole couplings of various elements lay typically 10% from the measured ones, and within 25% four times in five, though small ones can be far off."}, "notes": ["The gradients are for atoms at rest. Vzz is the tensor's principal value of largest size. A coupling is the size of eQVzz/h, for the isotope's tabulated quadrupole moment Q (Stone, IAEA, INDC(NDS)-0833, 2021). A site's number counts its element's sites in the structure's order.", "Our tests had no ²H. Where water or a CH₃, NH₃ or NH₄ group turns, a measured coupling is an average, and can be far smaller.", "The remaining notes are on the crystal's structure and ground state.", "The gap of a halide in r²SCAN is typically 25 to 35% too narrow, by our tests."], "caution": "Some of these results are doubtful; see the notes after them.", "values": {"sites": {"K1": {"Vzz_1e21_V_per_m2": 1.35, "asymmetry": 0.84, "Vzz_axis": "at 88° to its shortest bond (to F)", "isotope": "39K", "quadrupole_coupling_size_MHz": 1.97, "highest_NQR_line_MHz": 1.1}, "K2": {"Vzz_1e21_V_per_m2": -0.43, "asymmetry": 0.57, "Vzz_axis": "towards a neighbouring F", "isotope": "39K", "quadrupole_coupling_size_MHz": 0.627, "highest_NQR_line_MHz": 0.33}, "Zr1": {"Vzz_1e21_V_per_m2": -6.72, "asymmetry": 0.72, "isotope": "91Zr", "quadrupole_coupling_size_MHz": 28.6, "highest_NQR_line_MHz": 7.92}, "Zr2": {"Vzz_1e21_V_per_m2": -8.16, "asymmetry": 0.6, "isotope": "91Zr", "quadrupole_coupling_size_MHz": 34.7, "highest_NQR_line_MHz": 9.82}, "O1": {"Vzz_1e21_V_per_m2": -13.7, "asymmetry": 0.7, "isotope": "17O", "quadrupole_coupling_size_MHz": 8.51, "highest_NQR_line_MHz": 2.36}, "O2": {"Vzz_1e21_V_per_m2": -13.7, "asymmetry": 0.73, "isotope": "17O", "quadrupole_coupling_size_MHz": 8.47, "highest_NQR_line_MHz": 2.34}, "H1": {"Vzz_1e21_V_per_m2": 3.19, "asymmetry": 0.13, "isotope": "2H", "quadrupole_coupling_size_MHz": 0.22, "highest_NQR_line_MHz": 0.172}, "H2": {"Vzz_1e21_V_per_m2": 3.89, "asymmetry": 0.08, "isotope": "2H", "quadrupole_coupling_size_MHz": 0.269, "highest_NQR_line_MHz": 0.207}, "H3": {"Vzz_1e21_V_per_m2": 3.81, "asymmetry": 0.09, "isotope": "2H", "quadrupole_coupling_size_MHz": 0.263, "highest_NQR_line_MHz": 0.203}, "H4": {"Vzz_1e21_V_per_m2": 3.37, "asymmetry": 0.12, "isotope": "2H", "quadrupole_coupling_size_MHz": 0.233, "highest_NQR_line_MHz": 0.182}, "F1": {"Vzz_1e21_V_per_m2": 5.53, "asymmetry": 0.51}, "F2": {"Vzz_1e21_V_per_m2": 4.49, "asymmetry": 0.77}, "F3": {"Vzz_1e21_V_per_m2": 4.43, "asymmetry": 0.87}, "F4": {"Vzz_1e21_V_per_m2": 4.2, "asymmetry": 0.92}, "F5": {"Vzz_1e21_V_per_m2": -5.66, "asymmetry": 0.5}, "F6": {"Vzz_1e21_V_per_m2": 10.2, "asymmetry": 0.14}, "F7": {"Vzz_1e21_V_per_m2": -4.24, "asymmetry": 0.94}, "F8": {"Vzz_1e21_V_per_m2": 4.55, "asymmetry": 0.85}, "F9": {"Vzz_1e21_V_per_m2": 4.34, "asymmetry": 0.65}, "F10": {"Vzz_1e21_V_per_m2": 5.66, "asymmetry": 0.6}}}, "structure": {"cell": {"a": 7.614, "b": 12.061, "c": 11.029, "beta": 99.04}, "sites": [["K", "4e", 0.2031, 0.0389, 0.1453], ["K", "4e", 0.2953, 0.0237, 0.6199], ["Zr", "4e", 0.023, 0.2344, 0.3768], ["Zr", "4e", 0.4697, 0.243, 0.3906], ["O", "4e", 0.1278, 0.6558, 0.7765], ["O", "4e", 0.3806, 0.6419, 0.4617], ["H", "4e", 0.0828, 0.6504, 0.8553], ["H", "4e", 0.2566, 0.6602, 0.7941], ["H", "4e", 0.2516, 0.6444, 0.454], ["H", "4e", 0.4133, 0.6449, 0.3793], ["F", "4e", 0.011, 0.1366, 0.5242], ["F", "4e", 0.0372, 0.6302, 0.5266], ["F", "4e", 0.0633, 0.6164, 0.2461], ["F", "4e", 0.21, 0.2027, 0.7715], ["F", "4e", 0.249, 0.1232, 0.3829], ["F", "4e", 0.253, 0.7209, 0.1142], ["F", "4e", 0.2806, 0.2025, 0.9961], ["F", "4e", 0.4477, 0.6306, 0.9782], ["F", "4e", 0.4685, 0.6241, 0.7064], ["F", "4e", 0.4888, 0.1423, 0.2457]], "relaxed_in": "r²SCAN", "starting_structure": "a measured one from the Crystallography Open Database"}, "ground_state": {"method": "r²SCAN", "program": "dft", "energy_above_hull_meV_per_atom": 1, "magnetic_order": "none"}, "notes_on_the_results": {"notes": ["Where the asymmetry is near 1, Vzz's sign and axis say little."]}, "run_times": {"this_property": ["r²SCAN single point with electric field gradients (80 atoms, 45 k-points): 37 s on 16 vCPUs (AMD EPYC)."]}}